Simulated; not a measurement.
{"material": "amorphous Si₇₅Al₁₅Zr₁₀ oxide", "family": "silicate glasses and oxynitrides", "design": {"base": "Si", "second": "Al", "second_percent": 15, "third": "Zr", "third_percent": 10, "fourth": null, "fourth_percent": 0, "nitrogen": 0}, "nominal_atomic_percent": {"Al": 5.13, "O": 65.81, "Si": 25.64, "Zr": 3.42}, "method": "One cell of this glass, which learned potentials quenched from the melt and DFT then relaxed. One cell's values scatter about the glass's. Springs kept the hot anions from pairing. So fast a quench leaves more disorder than a real glass has, and the composition may really crystallise or unmix. VASP then calculated the cells in r²SCAN+rVV10 at one k-point, without spin. A cell counts as relaxed if no force is over 0.15 eV/Å. A learned potential proposes how the ions follow a strain or a field, and directions in which it slides are pinned. That can leave one cell's modulus a fifth too high. The moduli are Voigt's averages, an upper bound. Neighbours are counted within 1.32 times the cation's usual distance to its three nearest anions, and their means are over the cations. The mean bond length averages each kind of bond's median. The formation energy is from the elements' crystals and molecules, whose runs had their own cutoff and k-meshes, with no correction. The electrons' responses are plain r²SCAN's. The spectrum is of independent electrons on a finer mesh, with the empty bands raised by HSE06's shift. Tauc's line is fitted where α is 30,000 to 200,000 per cm, and no gap is given where it ends well below the cells' lowest transitions. The index is at 633 nm, from ε∞ in a finite field, with that spectrum's dispersion.", "check_against_measurements": {"summary": "Against measurements on dense films and bulk glasses of oxides and oxynitrides, this method's mean error, and its root-mean-square error in a change, were: density 1% low and 5% (45 cases); Young's modulus 18% low and 21% (29 cases); index 1% high and 3% (34 cases); dielectric constant κ 3% low and 37% (76 cases); Tauc gap 13% low and 23% (31 cases, and 1 with no value). Over amorphous materials of all sorts, they were 1% high and 2% for 50 bond lengths, and 1% high and 13% for 53 coordination numbers. No formation energy or thermal conductivity was compared.", "properties": {"density": {"bar": "met", "least_change_taken_as_resolved": "12%"}, "Young's modulus": {"bar": "missed, with an error in a change of 21% (23% among films), against a bar of 11% and 64% for predicting no change", "least_change_taken_as_resolved": "26%"}, "refractive index": {"bar": "missed, with an error in a change of 4.1% among films, against a bar of 3.5% and 19% for predicting no change", "least_change_taken_as_resolved": "7%"}, "dielectric constant κ": {"bar": "missed, with an error in a change of 37% (45% among films), against a bar of 15% and 90% for predicting no change", "least_change_taken_as_resolved": "45%"}, "Tauc gap": {"bar": "missed, with an error in a change of 23%, against a bar of 9% and 39% for predicting no change", "least_change_taken_as_resolved": "26%"}, "mean bond length": {"bar": "missed, with an error in a change of 2.7% among films, against a bar of 2% and 22% for predicting no change", "least_change_taken_as_resolved": "4%"}, "mean coordination number": {"bar": "missed, with an error in a change of 13% (15% among films), against a bar of 10% and 69% for predicting no change", "least_change_taken_as_resolved": "17%"}}}, "atoms_in_the_cell": {"Al": 4, "O": 66, "Si": 26, "Zr": 4}, "density_g_per_cm3": 2.451, "youngs_modulus_gpa": 66.583, "mean_coordination": 4.206, "mean_bond_length_angstrom": 1.72, "formation_energy_ev_per_atom": -3.049, "static_dielectric_constant": 4.727, "refractive_index": 1.519, "tauc_gap_ev": 5.92, "bulk_modulus_gpa": 41.175, "shear_modulus_gpa": 27.056, "electronic_dielectric_constant": 2.277, "hse06_gap_between_levels_at_gamma_ev": 6.121, "failures": [], "structure_from_the_learned_potential": {"cubic_cell_side_angstrom": 11.491, "positions_angstrom": {"Al": [[8.195, 9.951, 1.827], [11.439, 7.023, 9.471], [5.726, 10.469, 2.712], [7.488, 5.761, 10.111]], "O": [[1.193, 1.825, 8.496], [10.452, 3.733, 0.293], [7.86, 5.734, 4.597], [10.576, 5.8, 4.346], [9.211, 4.964, 6.713], [7.934, 2.472, 5.041], [6.204, 1.429, 6.809], [5.147, 7.243, 0.811], [9.275, 1.283, 2.572], [0.71, 5.405, 1.884], [2.843, 5.867, 3.327], [5.802, 4.463, 3.598], [2.826, 3.994, 9.029], [10.429, 7.686, 10.642], [2.462, 7.301, 1.154], [5.666, 2.263, 10.509], [10.29, 9.992, 7.057], [4.517, 11.434, 11.176], [11.088, 8.206, 5.376], [3.627, 8.921, 11.044], [7.075, 11.346, 1.914], [2.087, 10.836, 0.491], [7.837, 7.37, 10.451], [5.919, 0.066, 9.055], [10.66, 0.056, 9.018], [8.365, 3.907, 2.961], [11.306, 3.15, 3.349], [10.399, 2.581, 9.385], [4.297, 2.67, 4.641], [6.002, 10.512, 6.592], [8.798, 9.392, 0.366], [0.876, 7.553, 3.287], [11.186, 0.512, 4.138], [11.25, 11.275, 1.576], [11.16, 7.577, 7.906], [7.934, 2.986, 7.774], [5.227, 7.279, 3.458], [10.785, 2.701, 5.679], [7.17, 6.225, 2.098], [1.765, 1.893, 4.82], [4.262, 10.157, 1.877], [5.984, 0.317, 4.056], [1.538, 1.741, 1.724], [3.614, 1.41, 9.222], [7.311, 5.588, 8.293], [3.152, 2.527, 6.935], [9.375, 10.221, 3.067], [8.235, 2.532, 10.945], [0.491, 1.202, 10.966], [1.365, 6.167, 5.5], [6.106, 3.988, 6.159], [3.928, 5.154, 5.524], [6.763, 8.912, 2.296], [2.088, 4.058, 0.006], [3.785, 0.294, 5.599], [8.239, 11.479, 7.802], [5.957, 7.623, 5.959], [8.987, 9.462, 9.278], [9.068, 4.666, 9.624], [5.008, 9.665, 4.428], [8.826, 7.893, 6.686], [6.529, 2.644, 1.465], [3.419, 7.7, 5.247], [3.515, 6.184, 10.515], [1.057, 5.809, 9.765], [6.67, 4.621, 11.076]], "Si": [[3.687, 7.391, 0.105], [7.095, 2.696, 6.394], [6.744, 3.042, 11.412], [3.202, 1.818, 5.501], [2.679, 2.483, 8.471], [6.648, 0.088, 7.643], [9.017, 8.479, 10.587], [4.988, 4.091, 4.95], [1.023, 0.492, 0.86], [9.532, 10.636, 8.325], [2.861, 6.203, 4.913], [4.927, 0.934, 10.005], [1.716, 6.534, 2.343], [10.37, 8.408, 6.788], [8.521, 4.449, 8.053], [5.204, 11.085, 5.298], [0.188, 2.018, 4.504], [11.473, 1.367, 9.45], [4.919, 8.068, 4.825], [9.578, 3.307, 10.549], [10.301, 0.022, 2.869], [2.374, 5.006, 10.237], [3.614, 10.323, 0.422], [0.187, 6.93, 4.622], [7.273, 5.073, 3.228], [6.079, 7.427, 2.096]], "Zr": [[0.649, 3.535, 1.318], [7.541, 6.543, 6.382], [9.732, 4.069, 4.636], [7.44, 1.71, 2.947]]}}, "structure_relaxed_by_dft": {"cubic_cell_side_angstrom": 11.523, "positions_angstrom": {"Al": [[8.237, 9.968, 1.855], [11.451, 7.024, 9.499], [5.762, 10.498, 2.709], [7.508, 5.77, 10.13]], "O": [[1.191, 1.891, 8.515], [10.48, 3.752, 0.309], [7.922, 5.721, 4.612], [10.642, 5.772, 4.372], [9.23, 4.957, 6.732], [7.941, 2.491, 5.052], [6.216, 1.45, 6.825], [5.214, 7.28, 0.765], [9.307, 1.307, 2.624], [0.747, 5.444, 1.857], [2.832, 5.828, 3.393], [5.822, 4.517, 3.632], [2.849, 4.038, 9.035], [10.472, 7.706, 10.682], [2.563, 7.33, 1.252], [5.701, 2.249, 10.542], [10.254, 9.978, 7.065], [4.509, 11.466, 11.197], [11.078, 8.185, 5.408], [3.626, 8.942, 11.091], [7.127, 11.373, 1.935], [2.093, 10.857, 0.518], [7.888, 7.379, 10.439], [5.878, 0.074, 9.051], [10.683, 0.1, 8.937], [8.378, 3.908, 2.956], [11.348, 3.168, 3.345], [10.426, 2.596, 9.437], [4.324, 2.708, 4.67], [5.985, 10.56, 6.589], [8.812, 9.367, 0.402], [0.9, 7.549, 3.341], [11.27, 0.526, 4.114], [11.254, 11.337, 1.553], [11.14, 7.575, 7.944], [7.966, 2.984, 7.799], [5.19, 7.32, 3.405], [10.805, 2.694, 5.673], [7.197, 6.253, 2.116], [1.784, 1.953, 4.827], [4.301, 10.184, 1.87], [5.996, 0.325, 4.052], [1.529, 1.748, 1.683], [3.602, 1.455, 9.281], [7.326, 5.572, 8.323], [3.18, 2.526, 6.962], [9.423, 10.264, 3.085], [8.262, 2.539, 11.002], [0.489, 1.136, 10.944], [1.378, 6.189, 5.57], [6.149, 4.023, 6.187], [3.961, 5.184, 5.583], [6.796, 8.938, 2.32], [2.062, 4.047, 11.489], [3.787, 0.315, 5.573], [8.221, 11.485, 7.821], [5.984, 7.622, 5.894], [9.046, 9.528, 9.353], [9.091, 4.671, 9.662], [5.021, 9.698, 4.416], [8.808, 7.856, 6.73], [6.534, 2.651, 1.479], [3.429, 7.723, 5.248], [3.5, 6.204, 10.583], [1.057, 5.831, 9.776], [6.702, 4.625, 11.103]], "Si": [[3.718, 7.415, 0.127], [7.122, 2.709, 6.42], [6.761, 3.045, 11.453], [3.219, 1.848, 5.513], [2.689, 2.519, 8.495], [6.633, 0.093, 7.652], [9.056, 8.497, 10.628], [5.017, 4.127, 4.985], [1.014, 0.486, 0.832], [9.538, 10.669, 8.334], [2.871, 6.213, 4.97], [4.921, 0.944, 10.034], [1.752, 6.546, 2.387], [10.347, 8.392, 6.816], [8.556, 4.447, 8.085], [5.2, 11.12, 5.282], [0.203, 2.039, 4.501], [11.5, 1.381, 9.441], [4.921, 8.092, 4.79], [9.601, 3.32, 10.598], [10.341, 0.04, 2.875], [2.371, 5.026, 10.256], [3.623, 10.35, 0.427], [0.194, 6.923, 4.669], [7.303, 5.092, 3.239], [6.107, 7.458, 2.084]], "Zr": [[0.654, 3.562, 1.328], [7.522, 6.51, 6.397], [9.748, 4.069, 4.643], [7.457, 1.715, 2.96]]}}, "run_times": ["melt and quench on the learned potential PET-MAD-S 1.6 (with VASP's single points, to correct its pressure), 6 runs (97 to 102 atoms): 4,886 to 8,638 s each on 4 vCPUs (AMD EPYC).", "r²SCAN+rVV10 relaxation in VASP, 6 runs (97 to 102 atoms): 337 to 609 s each on 16 vCPUs (AMD EPYC, Intel Xeon).", "r²SCAN response to a field in VASP, 4 runs (97 to 102 atoms): 1,693 to 2,090 s each on 16 vCPUs (AMD EPYC).", "r²SCAN response to a field in VASP (again, by damped steps, as the Born charges had missed their sum rule), 2 runs (100 to 102 atoms): 2,431 to 2,758 s each on 16 vCPUs (AMD EPYC).", "r²SCAN+rVV10 force constants in VASP, 4 runs (97 to 102 atoms): 463 to 826 s each on 16 vCPUs (AMD EPYC).", "r²SCAN+rVV10 elastic constants in VASP, 6 runs (97 to 102 atoms): 742 to 1,256 s each on 16 vCPUs (AMD EPYC, Intel Xeon).", "HSE06 levels in VASP, 4 runs (97 to 102 atoms): 135 to 471 s each on 16 vCPUs (AMD EPYC).", "r²SCAN optical spectrum in VASP, 4 runs (97 to 102 atoms): 472 to 677 s each on 16 vCPUs (AMD EPYC, Intel Xeon)."]}